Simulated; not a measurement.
{"property": "adsorption energy", "adsorbate": "Hacac", "adsorbate_name": "acetylacetone (enol)", "adsorbate_formula": "C5H8O2", "surface": "bare amorphous Al₂O₃", "series": ["Adsorption of Hacac on bare Al₂O₃, changing its form and face", "Adsorption of Hacac on amorphous Al₂O₃, changing how the surface is ended"], "definition": "The energy of the slab with one adsorbate, less those of the relaxed clean slab and the free adsorbate, so that a negative one means binding. It has no zero-point, thermal or spin–orbit term.", "method": "Plane-wave PAW DFT, with a dipole correction and Gaussian smearing of 0.01 eV, extrapolated to none. r²SCAN+rVV10 relaxed the slabs at a cutoff of 570 eV with the Γ point. rev-vdW-DF2, RPBE-D3, HSE06-D3 and ωB97M-V are self-consistent single points on those structures, at 510 eV (570 for ωB97M-V). D3 is the dftd3 library's, with zero damping for RPBE and Becke–Johnson damping for HSE06. The free adsorbate is in a box, at Γ, relaxed from a conformer that the learned potential OrbMol chose. The DFT code's cutoffs are the middle of a smooth edge, and its single points have its search for lower electronic states. The slab's runs have no spin, and that with the adsorbate was tested for a magnetic state.", "slab": "The slab was cut from a glass that the learned potential PET-MAD-S 1.6 quenched from the melt, and that r²SCAN+rVV10 relaxed to zero stress. Its lower part is held, and carries three split water molecules. That potential placed the water, and annealed the slab, and r²SCAN+rVV10 then chose among several forms. Its cell has 36 Al, 57 O and 6 H, and one adsorbate on one side, which is 0.90 per nm².", "search": "The learned potential PET-MAD with D3 and another learned potential proposed poses from 240 starts and 48 further moves. DFT took a few steps in 13 trials, and went on to relax 5. The search was for the whole molecule, and didn't look for its reactions, whose products may lie much lower. Starts were put in contact, so a barrier may lie between the gas and a structure here.", "known_errors": "Against 25 measured energies of small molecules on bare MgO, TiO₂ and ZnO, r²SCAN+rVV10 passed our check. It missed them by 0.12 eV on average (20% of their mean), always binding too strongly, and changes between like cases by 0.08 eV (23%). The other methods' errors in the energies were 9% in rev-vdW-DF2, 17% in RPBE-D3, 24% in HSE06-D3 and 19% in ωB97M-V. None of those faces was a glass, so this case counts as unchecked. In 76 adsorptions of molecules on silicon and, less often, its oxide and nitride, mostly weak ones, the mean differences from our values corrected to CCSD(T) were 8% (0.05 eV) for r²SCAN+rVV10, 10% for rev-vdW-DF2, 12% for ωB97M-V, 15% for RPBE-D3 and 17% for HSE06-D3. In 70 random cases, two searches that were at least as thorough as this one differed by over 0.05 eV in five (by up to 1.2 eV, or about 50%), and in a sixth only one of them found a minimum with the molecule whole. So a lower structure is missed in a few per cent or more. In 25 cases, 1.3 to 2 times the area moved the energy by 0.02 eV on average (1%), and 0.19 at most. In 27 cases on nine crystalline faces, a slab half as thick again moved it by 0.01 eV on average (1%) and 0.08 at most, but on rutile TiO₂(110) the thickness moved it by up to 0.3 eV (12%). ", "notes": ["This is one patch of 1.1 nm² of one glass, whose sites differ from each other and from other patches'."], "adsorption_energy_eV": {"r²SCAN+rVV10": -2.19, "rev-vdW-DF2": -1.88, "RPBE-D3": -1.63, "HSE06-D3": -2.26, "ωB97M-V": -2.34}, "agreement": "The 5 functionals agree on the sign. They span 0.71 eV, or 32% of r²SCAN+rVV10's value.", "lower_product_from_another_start": {"about": "So in r²SCAN+rVV10 the whole adsorbate is at best metastable. The barrier to this wasn't calculated and may be high, and other products may lie lower.", "binding": "It is split into C5H7O2 (bonded to the surface's Al) and H (bonded to the surface's O). Within the adsorbate 1 O–H bond opened. Within the slab 1 Al–O bond opened and 1 Al–O bond formed.", "energy_from_the_same_zero_eV": {"r²SCAN+rVV10": -3.03, "rev-vdW-DF2": -2.81, "RPBE-D3": -2.65, "HSE06-D3": -2.97, "ωB97M-V": -3.05}}, "in_r²SCAN+rVV10": {"geometry": {"about": "A bond here is a distance within 0.4 Å of the sum of two covalent radii, or 0.3 Å with H.", "binding": "2 of its O are each bonded to 1 Al of the surface; 1 of its C is bonded to 1 O of the surface. Within the adsorbate 1 O–H bond opened and 1 O–H bond formed.", "bonds_to_the_surface": {"adsorbate O (which had bonds to 1 C and 1 H) to surface Al (which had bonds to 3 O)": {"ang": [1.75], "bond_index_ICOBI": [0.58]}, "adsorbate C (which had bonds to 2 C and 1 O) to surface O (which had bonds to 2 Al)": {"ang": [1.43], "bond_index_ICOBI": [0.93]}, "adsorbate O (which had bonds to 1 C) to surface Al (which had bonds to 5 O)": {"ang": [2.01], "bond_index_ICOBI": [0.31]}}, "height_of_its_lowest_O_over_the_outermost_O_ang": 0.95, "angles_free_and_adsorbed_deg": {"at its bonded C": [[118.6, 120.1, 121.3], [106.6, 108.3, 114.1]]}, "largest_move_in_the_slab_but_for_H_ang": {"Al": 0.54}, "shortest_distance_to_its_periodic_images_ang": 5.99}, "parts_of_the_energy_eV": {"straining_the_slab": 1.4, "straining_the_adsorbate": 4.32, "between_its_periodic_images_without_the_slab": 0.0, "joining_the_two_in_those_shapes": -7.91}, "rVV10's_term_within_the_whole_eV": -0.35, "bader_charges_e": {"net_on_the_adsorbate's_atoms": -0.31, "at_its_closest_bonds_before_and_after": {"adsorbate O (which had bonds to 1 C and 1 H)": [-1.2, -1.41], "surface Al (which had bonds to 3 O)": [2.54, 2.58], "adsorbate C (which had bonds to 2 C and 1 O)": [0.91, 0.88], "surface O (which had bonds to 2 Al)": [-1.68, -1.43]}}, "dipole_of_the_free_adsorbate_debye": 3.12, "shift_of_the_vacuum_level_on_adsorption_eV": -0.88, "other_relaxed_structures": [{"binding": "1 of its O is bonded to 1 Al of the surface. Within the slab 1 Al–O bond formed.", "closest_bonds": ["adsorbate O (which had bonds to 1 C) to surface Al (which had bonds to 4 O), 1.90 Å"], "energy_from_the_same_zero_eV": -1.81}], "structure": {"about": "In Å, from the slab's nearest atom, with z along the outward normal.", "cell_ang": [[10.363, 0.0, 0.0], [-0.074, 10.699, 0.0], [0.0, 0.0, 31.0]], "adsorbate": ["C -1.37 1.26 1.53", "C -0.67 -0.05 1.26", "O -1.74 -1.05 0.96", "C 0.14 -0.56 2.40", "C 1.47 -0.75 2.43", "C 2.17 -1.25 3.66", "O 2.30 -0.51 1.42", "H -1.90 1.21 2.48", "H -2.07 1.50 0.74", "H -0.62 2.05 1.60", "H -0.43 -0.71 3.31", "H 2.92 -0.53 3.97", "H 1.48 -1.44 4.48", "H 2.70 -2.18 3.41", "H -1.46 -1.87 1.39"], "nearest_atoms_of_the_slab": ["O 0.00 0.00 0.00", "Al 1.78 -0.01 -0.17", "Al -1.25 -1.21 -0.99", "O -2.41 0.21 -1.33", "O -0.17 -2.62 -0.73", "O -2.82 -2.23 -1.30", "O -2.60 2.98 -1.59", "O 2.21 -1.29 -1.34", "O 2.61 1.32 -0.80", "Al -1.95 1.47 -2.38", "Al -3.77 -0.80 -1.82", "O -0.32 2.20 -2.39", "Al 3.88 -1.48 -1.79", "Al -1.09 3.77 -2.04", "O -0.33 4.82 -0.96", "Al -0.14 -4.23 -1.31", "O -0.35 -1.00 -2.62", "O 5.01 -0.15 -1.28"]}}, "orbital_levels_from_the_vacuum_eV": {"about": "A thin slab's edges differ from a thick crystal's, and may be those of either face. An empty level within 1.2 eV of the vacuum is left out.", "r²SCAN+rVV10": {"clean_slab_over_the_whole_zone": {"highest_filled": -7.2, "lowest_empty": -2.87}, "free_adsorbate": {"highest_filled": -6.14, "lowest_empty": -2.11}, "with_the_adsorbate_on_the_mesh": {"highest_filled": -5.42, "lowest_empty": -2.01, "shares_of_those_on_the_adsorbate": [0.97, 0.02]}}, "HSE06": {"clean_slab_over_the_whole_zone": {"highest_filled": -8.03, "lowest_empty": -2.64}, "free_adsorbate": {"highest_filled": -6.67, "lowest_empty": -1.78}, "with_the_adsorbate_on_the_mesh": {"highest_filled": -5.97, "lowest_empty": -1.77, "shares_of_those_on_the_adsorbate": [0.97, 0.03]}}}, "runs_below": "They are those on the slab with its adsorbate, and any that ran out of memory. The references' had like inputs, and are left out with their warnings. The first steps were stopped after six on purpose, which the DFT code can call a failure.", "run_times": ["relaxations with a learned potential, and not DFT (114 atoms): 57 s on one shared H100.", "search for poses with the learned potential PET-MAD-S 1.6.0 and D3 (114 atoms): 1,224 s on 16 vCPUs (AMD EPYC).", "r²SCAN+rVV10 first steps from several poses in the DFT code, 4 runs (114 atoms): 231 to 440 s each on 8 vCPUs (AMD EPYC, Intel Xeon).", "r²SCAN+rVV10 relaxation, 5 runs (114 atoms): 46 to 242 s each on 8 vCPUs (AMD EPYC, Intel Xeon).", "r²SCAN+rVV10 single point, 3 runs (114 atoms): 92 to 240 s each on 8 vCPUs (AMD EPYC, Intel Xeon).", "rev-vdW-DF2 and RPBE single points, 2 runs (114 atoms): 32 to 55 s each on 8 vCPUs (AMD EPYC, Intel Xeon).", "HSE06 single point, 2 runs (114 atoms): 195 to 320 s each on 8 vCPUs (AMD EPYC, Intel Xeon).", "ωB97M-V single point, 2 runs (114 atoms): 526 to 544 s each on 8 vCPUs (AMD EPYC)."]}